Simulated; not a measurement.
{"formula": "V(SO4)F3", "space_group": "Pbcn", "property": "effective masses", "method": {"name": "r²SCAN+rVV10 without spin–orbit coupling or phonons, as the bare bands' conductivity masses, averaged over each edge's carriers at 300 K", "program": "The DFT code and BoltzTraP2 26.3.1"}, "notes": ["A carrier's mass is the harmonic mean over directions.", "The distance to the next band is the least at one k-point, among the states within 0.1 eV of the edge.", "Values are capped at 50 mₑ. A heavier mass is only rough, and the interpolation's noise can make it far too light.", "Coordinates of k are in the reciprocal axes of the conventional cell."], "caution": "Some of these results are doubtful; see the notes after them.", "structure": {"cell": {"a": 10.364, "b": 7.034, "c": 7.043}, "sites": [["V", "4a", 0, 0, 0], ["S", "4c", 0, 0.3672, 0.25], ["O", "8d", 0.059, 0.2211, 0.1049], ["O", "8d", 0.1037, 0.4661, 0.3372], ["F", "4c", 0, 0.8909, 0.25], ["F", "8d", 0.1572, 0.0737, 0.4654]], "relaxed_in": "r²SCAN+rVV10", "starting_structure": "a calculated one from the Alexandria database"}, "values": {"electron_mass_mₑ": 3.8, "electron_masses_by_direction_mₑ": {"along c": 1.5, "along b": 11, "along a": "over 50"}, "electron_density_of_states_mass_mₑ": 8.5, "effective_density_of_conduction_states_at_300_K_per_cm3": 6.3e+20, "conduction_bottom_at": "zone-boundary point k = (0, 0.5, 0)", "distance_to_the_next_conduction_band_eV": 0.0, "hole_mass_mₑ": 6.9, "hole_masses_by_direction_mₑ": {"along b": 4.1, "along c": 5.6, "along a": "over 50"}, "hole_density_of_states_mass_mₑ": 7.4, "effective_density_of_valence_states_at_300_K_per_cm3": 5e+20, "valence_top_at": "Γ", "distance_to_the_next_valence_band_eV": 0.0}, "ground_state": {"method": "r²SCAN+rVV10", "program": "dft", "energy_above_hull_meV_per_atom": 106, "magnetic_order": "none"}, "notes_on_the_results": {"notes": ["Electrons, whose edge lies at the zone-boundary point k = (0, 0.5, 0): 1.46 mₑ along c, 10.6 along b and 1200 along a, with a harmonic mean of 3.85. Their density-of-states mass, with all bands and valleys, is 8.54 mₑ. Two bands meet at the edge, to within 5 meV.", "Holes, whose edge lies at Γ: 4.10 mₑ along b, 5.58 along c and 110 along a, with a harmonic mean of 6.93. Their density-of-states mass, with all bands and valleys, is 7.38 mₑ. At the edge's own wavevector, the next band lies 0.02 eV lower. Among the states within 0.1 eV of the edge, that vertical distance falls to zero.", "The gap of these bands, 1.05 eV, is well under HSE06's with spin–orbit coupling, 1.97, so their edges may be other states than the real ones, or have other shapes.", "The remaining notes are on the crystal's structure and ground state.", "At its size, the gap in r²SCAN+rVV10 is typically 20 to 40% too narrow, by our tests, and can be under half the real one."], "on_the_method": {"known_error": "We have no test on bands as narrow as its electrons' and holes', whose masses depend strongly on the functional, and whose real carriers often hop as small polarons."}}, "run_times": {"this_property": ["r²SCAN+rVV10 single point with band energies, 5 runs (36 atoms, 24 k-points): from 12 s (bands at 27 k-points) to 50 s (bands at 236 k-points) on 16 vCPUs (AMD EPYC), summing to 3.2 min.", "r²SCAN+rVV10 single point with band energies (36 atoms, 24 k-points, bands at 1 k-point): 25 s on 4 vCPUs (AMD EPYC).", "BoltzTraP2, band interpolation and Boltzmann transport (36 atoms, 12 bands, 391 irreducible k-points): 5 s on 4 vCPUs (AMD EPYC).", "Together these used 53 vCPU-minutes."]}}